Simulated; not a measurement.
{"formula": "Ba7Pd2In2", "space_group": "Cmmm", "property": "plasma frequency and Fermi velocity", "method": {"name": "r²SCAN", "program": "The DFT code and BoltzTraP2 26.3.1", "known_error": "In our tests on 28 metals, its plasma frequencies missed the measured ones by 13% in the median and were mostly too high, most of all in the magnets Fe and FeSn, at 1.7 and 2.6 times the measured."}, "notes": ["BoltzTraP2 interpolated the bands from 1392 irreducible k-points. The sums over the Fermi surface are at 300 K, without spin–orbit coupling. The plasma frequency is Drude's, unscreened. All electrons are taken to have one mean free path λ, which isn't calculated. Correlations that make electrons heavier are left out."], "structure": {"cell": {"a": 9.105, "b": 12.792, "c": 8.003}, "sites": [["Ba", "2a", 0, 0, 0], ["Ba", "4l", 0, 0.5, 0.2511], ["Ba", "8m", 0.25, 0.25, 0.2594], ["Pd", "4i", 0, 0.2951, 0], ["In", "4h", 0.1593, 0, 0.5]], "relaxed_in": "r²SCAN", "starting_structure": "a calculated one from the Alexandria database"}, "values": {"plasma_frequency_eV": 2.1, "rms_fermi_velocity_1e5_m_per_s": 2.82, "resistivity_times_mean_free_path_1e-16_ohm_m2": 33.4, "lowest_plasma_frequency_eV": 1.79, "highest_plasma_frequency_eV": 2.4, "resistivity_times_mean_free_path_along_best_axis_1e-16_ohm_m2": 27.2, "resistivity_times_mean_free_path_along_worst_axis_1e-16_ohm_m2": 45.7}, "ground_state": {"method": "r²SCAN", "program": "dft", "energy_above_hull_meV_per_atom": 79, "magnetic_order": "none"}, "notes_on_the_results": {"notes": ["The plasma frequency is 2.40 eV along a, 2.08 along b and 1.79 along c, with a root mean square of 2.10. On their own k-mesh, these sums have 0.90 states per eV and atom at the Fermi level.", "The resistivity times λ is 27.2 × 10⁻¹⁶ Ω m² along a, 32.0 along b and 45.7 along c, with a harmonic mean of 33.4."]}, "run_times": {"this_property": ["r²SCAN single point with band energies, 9 runs (11 atoms, 90 k-points): from 6 s (bands at 36 k-points) to 1.7 min (bands at 1,392 k-points) on 16 vCPUs, summing to 8.0 min.", "BoltzTraP2, band interpolation and Boltzmann transport, 5 runs (11 atoms, 7 bands): from 3 s (90 irreducible k-points) to 16 s (1,392 irreducible k-points) on 4 vCPUs (AMD EPYC), summing to 32 s.", "Together these used 2.2 vCPU-hours."]}}